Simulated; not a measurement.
{"fragment": "SiH2Br", "formula": "SiH2Br", "face": "tetragonal WSi₂(112)", "about": "Part of a network of reactions for the thermal atomic layer deposition of WSi2 on itself. The slab was cut from the crystal at rev-vdW-DF2's lattice (a = 3.226, c = 7.858 Å), and is 8.4 Å thick, with its lowest 57% of atoms held and Si outermost. In rev-vdW-DF2 it had the lowest surface energy of 19 endings of 9 low-index faces that aren't polar, each in its smallest cell, at chemical potentials midway between those of the film's equilibria with its two neighbouring solids. In rev-vdW-DF2's tests of this slab with Cl, CO and an adatom, a finer k-mesh than the energies' moved an energy of adsorption by up to 0.005 eV (0.3%), a wider cell (where the site was the same) by 0.04 eV (2.4%), and more held layers by 0.09 eV (5.5%), where the percentages are of those energies' mean size. Its outer atoms shift off their symmetric places, in patterns that lie within 0.02 eV a cell of one another. The film is taken to be this form of the crystal, though it may grow in another, or be amorphous.", "method": "Plane-wave PAW DFT. rev-vdW-DF2 made the structures and vibrations, from starts that learned potentials proposed, and r²SCAN+rVV10, optB88-vdW and RPBE are single points on those structures. optB88-vdW is close kin to rev-vdW-DF2, so their agreement shows little, and RPBE has no dispersion, so it binds large fragments too weakly. A star marks what is adsorbed. Each fragment is alone in its cell on a clean face, where a film that grows is crowded and rough. Energies are electronic, with no zero-point energy unless they say so. The slab is W24Si60, with its lowest 48 atoms held, in a cell of 1.24 nm² by 25 Å, with a dipole correction. Its k-mesh is 2×2 shifted for structures and 3×3 for energies, which are extrapolated from a Gaussian smearing of 0.2 eV. Each energy had a search for lower electronic states. rev-vdW-DF2's also tested for a magnet, and the other methods have spin only where it found one. Free molecules and solids were relaxed in rev-vdW-DF2 too, in cells and meshes of their own, and each method has one cutoff for them and the slab. Atoms count as bonded within 1.22 times the sum of their covalent radii plus 0.1 Å, and hollows of different stacking aren't told apart. Wavenumbers are with the slab held still, so by the reduced mass the stretch of a bond to one of its atoms is too low, by up to about half where that atom is much the lighter.", "search": "The learned potential PET-MAD relaxed 40 starts, which were made by docking it at random sites. It then tried 16 changes to the lowest. Another learned potential relaxed 96 more starts. DFT relaxed 4 of the proposed structures.", "known_errors": ["Against 9 binding energies of H, O and small molecules on Ru, Rh and Ir, derived from measurements, the mean absolute error was 0.33 eV (29% of the mean size) in rev-vdW-DF2, 0.49 (43%) in r²SCAN+rVV10, 0.33 (29%) in optB88-vdW and 0.29 (25%) in RPBE. In rev-vdW-DF2, all of them were too strong. RPBE's error is mostly that of NH₃ and two alkanes, which it binds too weakly or not at all. In rev-vdW-DF2, 7 differences between them of over 0.2 eV (0.61 on average) were 25% off, and 100% had the right sign. So rev-vdW-DF2 missed our pass mark (0.2 eV and 25%, with differences under 50% off and 85% right in sign). Trends between faces are barely tested. No measured case had a halogen, a precursor or a large ligand, or was on Mo or a compound.", "A random 75 early fragments were searched again, about three times as hard and from another seed. In rev-vdW-DF2 that found a state over 0.1 eV lower (3% of a mean formation energy) in 6 of them, by at most 0.8 eV. The larger ones among them had had about 50 to 65 starts on PET-MAD, where later ones have 112."], "first_starts_that_became_something_else_on_PET-MAD": {"SiH2* + Br*": 12}, "formation_energy_eV": {"reaction": "SiH4(g) + HBr(g) → SiH2Br* + 1.5 H2(g)", "rev-vdW-DF2": -1.74, "r²SCAN+rVV10": -1.85, "optB88-vdW": -1.8, "RPBE": -1.21, "range": "0.64 eV, 39% of their mean size (0.11 eV without RPBE)", "signs": "agree"}, "in_rev-vdW-DF2": {"bonded": "Si to 1 Si", "bonds_to_the_slab_Å": {"Si1–Si(s)": [2.35]}, "own_bonds_Å": {"Si1–H2": 1.49, "Si1–H3": 1.5, "Si1–Br4": 2.26}, "bader_charge_e": -0.08, "bader_charges_e": {"Si1": 1.86, "H2": -0.63, "H3": -0.63, "Br4": -0.68}, "work_function_eV": {"clean": 4.63, "with_it": 4.75}, "largest_move_of_a_slab_atom_Å": 0.09, "wavenumbers_cm-1": "14 27 59 74 283 387 435 621 726 890 2127 2148", "structure_Å": "Si1 0.00 0.00 2.42; H2 -0.98 -0.93 3.06; H3 1.35 -0.17 3.04; Br4 -0.67 2.10 2.92; Si(s) 0.09 -0.16 0.08"}, "run_times": ["a search for a fragment's poses with the learned potential PET-MAD (88 atoms): 192 s on 16 vCPUs (Intel Xeon).", "relaxations with a learned potential, and not DFT (88 atoms): 10 s on one shared H100.", "rev-vdW-DF2 relaxation of a slab, 5 runs (84 to 88 atoms): 26 to 163 s each on 16 vCPUs (AMD EPYC).", "rev-vdW-DF2 single point on a slab, with a search for lower electronic states, 3 runs (84 to 88 atoms): 16 to 200 s each on 16 vCPUs (AMD EPYC).", "r²SCAN+rVV10 single point on a slab, with a search for lower electronic states, 2 runs (84 to 88 atoms): 82 to 140 s each on 16 vCPUs (AMD EPYC, Intel Xeon).", "optB88-vdW single point on a slab, with a search for lower electronic states, 2 runs (84 to 88 atoms): 29 to 72 s each on 16 vCPUs (AMD EPYC, Intel Xeon).", "RPBE single point on a slab, with a search for lower electronic states, 2 runs (84 to 88 atoms): 19 to 24 s each on 16 vCPUs (AMD EPYC).", "rev-vdW-DF2 force constants of an adsorbate by finite differences in the DFT code (88 atoms): 219 s on 16 vCPUs (AMD EPYC)."]}